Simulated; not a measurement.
{"formula": "In3AlO6", "space_group": "R-3", "property": "point defect", "of": {"defect": "Mg on In's site"}, "method": {"name": "r²SCAN supercell at one k-point, searched from several starting structures in PBEsol, relaxed in VASP, given its energies by single points in our DFT code, corrected for its size, and set against HSE06's band edges", "program": "VASP 6.6.1 for the supercells' structures, with our DFT code for their energies, our DFT code for the band edges and the permittivity, and pydefect 0.10.1 for the correction", "known_error": "Twenty-four acceptors' levels were 0.26 eV from measured ones on average, and mostly too deep, and localised holes were up to 0.8 eV too deep; formation energies were 0.5 eV off for Schottky and Frenkel pairs, nearly all in halides, and a like calculation of neutral oxygen vacancies was 0.8 eV off. All those tests but the oxygen vacancies' had VASP's energies for the supercells, and not our DFT code's. The cells weren't relaxed again in our DFT code, which would usually change the energies only slightly. A capture's relaxation and emission peak are more sensitive to that."}, "notes": ["Charges from +3 to −1 were calculated, in a supercell of 80 atoms whose images lie 10.5 Å apart. There, at one mean-value k-point, away from Γ, VASP relaxed 17 defect structures with PBEsol, and then, with r²SCAN, the best at each charge that the defect held. A relaxation stops, often at its first step in the second functional, once it is predicted to gain under 4 meV more in the first or 8 meV in the second, and that gain is counted. One that runs out of steps may have up to 50 meV left. The size correction (after Kumagai and Oba) uses a static permittivity of 10.0 to 11.1 by axis.", "The remaining notes are on the crystal's structure and ground state.", "The gap of an oxide of Zn, Cd, In or tetravalent Sn in r²SCAN is often half the real one."], "caution": "Some of these results are doubtful; see the notes after them.", "values": {"host_band_gap_eV": 3.34, "stable_charges": null, "transition_levels": [{"charges": "+2/+1", "above_valence_band_eV": null, "below_conduction_band_eV": null}, {"charges": "+1/0", "above_valence_band_eV": null, "below_conduction_band_eV": null}, {"charges": "0/-1", "above_valence_band_eV": 1.08, "below_conduction_band_eV": 2.26, "kind": "hole localised at the defect"}], "formation_energy_with_fermi_level_at_valence_band_top_eV": {"+2": null, "+1": null, "0": 2.04, "-1": 3.12}, "formation_energy_with_fermi_level_in_mid_gap_eV": 1.45, "growth_for_these_energies": {"favours_the_defect": "most", "chemical_potentials_from_elements_at_0_K_eV": {"Mg": -5.14, "In": -2.98}, "in_equilibrium_with": ["the phases into which the crystal would decompose, in its place", "O₂ gas at 1000 K and 1 bar", "solid Al₂O₃ from the Materials Project", "solid In₂O₃ from the Materials Project", "solid MgAl₂O₄ from the Materials Project"]}, "unpaired_electrons": {"+2": null, "+1": 0, "0": 1, "-1": 0}, "capture_of_a_carrier": {"charge_before": 0, "captures": "electron", "zero_phonon_line_eV": 2.26, "relaxation_energy_eV": 1.11, "mean_phonon_energy_meV": 53, "huang_rhys_factor": 20.8, "classical_barrier_to_nonradiative_capture_eV": 0.3, "emission_peak_if_radiative_eV": 1.15, "emission_width_at_300_K_eV": 0.65}}, "structure": {"cell": {"a": 8.851, "c": 10.459}, "sites": [["In", "18f", 0.0422, 0.267, 0.2066], ["Al", "3a", 0, 0, 0], ["Al", "3b", 0, 0, 0.5], ["O", "18f", 0.0246, 0.1979, 0.4031], ["O", "18f", 0.0265, 0.1829, 0.8877]], "relaxed_in": "r²SCAN", "starting_structure": "a calculated one from the Alexandria database"}, "ground_state": {"method": "r²SCAN", "program": "our DFT code", "energy_above_hull_meV_per_atom": 25, "magnetic_order": "none"}, "notes_on_the_results": {"notes": ["Aligned by the mean electrostatic potential, HSE06's valence-band top lies 0.76 eV below r²SCAN's, and its conduction-band bottom 0.20 eV above r²SCAN's, whose gap is 2.38 eV with the supercell's settings. Unless it is said below, a deep level stays put while those edges move, so its depth changes by that edge's shift.", "The formation energies and levels are from single points in our DFT code with r²SCAN, at the same k-point, on the structures that VASP relaxed: the perfect cell's and the defect's at charges of +3, +2, +1 and −1, and also as the trapped hole distorts it. The elements' energies are our DFT code's too, as the chemical potentials are. The structures, the spins, the orbitals that decide which states count and the relaxation that follows a capture are VASP's. So are r²SCAN's own gap and band edges above, and the energy by which the perfect crystal traps a carrier, which therefore compares only roughly with the energies here.", "At the level (0/−1) the hole is localised on a single O (one with 1 Al, 2 In and 1 Mg neighbours). Its energy is taken from the orbital that it empties, in the distorted cell with that orbital filled, since r²SCAN would spread it out, and moves with the valence-band top from r²SCAN to HSE06.", "At a charge of −1, it has 6 O at 2.07 to 2.31 Å, where In had 6 O at 2.13 to 2.26 Å. At a charge of +2, with one unpaired electron and 69% of the atoms' spin on two O, it has 6 O at 1.99 to 2.40 Å, where In had 6 O at 2.13 to 2.26 Å, and lies 0.5 Å off the site, and one O atom has moved 1.6 Å off its site, and two O have formed a bond of 1.41 Å. At a charge of 0 the defect has the localised hole. 70% of its orbital is on one O, with 17% in all on two more O nearby. The first O's bond to Al, of 1.90 Å, hardly changes, its 2 bonds to In, of 2.10 to 2.18 Å, lengthen by 0.09 Å, and its bond to Mg, of 2.31 Å, lengthens by 0.52 Å. The O moves 0.34 Å relative to those neighbours.", "These energies put the crystal 25 meV per atom above its competing phases of other formulas, which is within the functional's error, so it is taken as level with them, which narrows the chemical potentials' range or fixes them.", "At a charge of 0 the defect can capture an electron from the conduction-band bottom, which frees 2.26 eV. The atoms then move, by 2.8 amu^½ Å in mass-weighted distance, and give 1.11 eV to phonons, so the emission peaks at 1.15 eV. Of that relaxation, 0.31 eV is the correction for the cell's size, mostly for the ions' polarisation beyond it. The motion and its forces are only those within the cell. By the forces that set off that motion, the phonons' mean energy is 53 meV, and so the Huang–Rhys factor is 21. That makes the band 0.57 eV wide at half its height in the cold, and 0.65 eV at 300 K. The two states' parabolas cross 0.30 eV up, which is the classical barrier to capture without light. Any error in HSE06's gap passes into these energies. Stiff modes rule the phonons' mean energy, so the Huang–Rhys factor is a lower bound. In our tests in GaN, this method's emission peaks were 0.15 to 0.9 eV too low.", "The closed shell at a charge of +1 came out unstable beside a stable open one, from whose structure it wasn't started. So a lower form or spin of it may have been missed, and its energy and levels aren't settled. By this method a hole also traps itself in the perfect crystal, by 0.36 eV, so no more than the rest of its depth binds it to the defect.", "These numbers aren't settled, and are only for information. With the Fermi level at the valence-band top, the formation energy came out at 1.72 eV at a charge of +1.", "O₂ is taken as no richer than at 1000 K and 1 bar, and all else is at 0 K. With the Fermi level less than 0.22 eV below the conduction-band bottom its energy is below zero, so it would form until it had pushed the Fermi level back.", "Its structure at a charge of +1 isn't described here, and may differ by bonds that are broken or made. Only the nearest neighbours are listed, so longer bonds may be left out. HSE06 often makes so wide a gap too narrow, by a few tenths of an eV or, in the widest, by over 2 eV, so levels may lie further from one edge or both than is given, and one just inside the true gap may be missed. The edges' error also passes into the formation energies of charged states, and of those with a shallow or localised carrier.", "With two or more holes, this defect may have a lower structure than the search found, since two O atoms can then bond, and not every pair was tried. So the values that this is likeliest to change aren't given, and the others are for the structures that were found."]}, "run_times": {"this_property": ["Our DFT code, r²SCAN single point (20 atoms, 54 k-points): 8 s on 4 vCPUs (AMD EPYC).", "Our DFT code, HSE06 single point with band energies (20 atoms, 54 k-points, bands at 2 k-points): 81 s on 16 vCPUs (AMD EPYC).", "Our DFT code, r²SCAN single point with band energies (20 atoms, 81 k-points, bands at 4 k-points): 9 s on 4 vCPUs (AMD EPYC).", "Our DFT code, r²SCAN DFPT Γ-point phonons, permittivity and Born charges with their ground state (20 atoms, 81 k-points, further k-points of its own for the field's response): 68 s on 16 vCPUs (AMD EPYC).", "pydefect, finite-size charge corrections, 27 runs: 2 to 3 s each on 4 vCPUs, summing to 57 s.", "Our DFT code, r²SCAN single point, 6 runs (80 atoms, 1 k-point): from 18 s to 47 s (spin-polarised, charged cell) on 4 vCPUs (Intel Xeon), summing to 2.9 min.", "Our DFT code, r²SCAN single point with band energies (20 atoms, 81 k-points, bands at 14 k-points): 36 s on 4 vCPUs (Intel Xeon).", "Its runs, timed or not, include those on the perfect crystal, and any on an element, but not those behind its hull of competing phases."]}}